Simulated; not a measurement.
{"property": "binding energies and charge levels of a defect pair", "host": "silicon", "formula": "Si", "space_group": "Fd-3m", "defect": "N on a site of Si next to N on a site of Si", "symbol": "N_Si–N_Si", "method": "The defects' values and the gaps are calculated by DFT, and not measured. The main ones are the hybrid HSE06's, with r²SCAN's beside them where those were obtained. The program is the DFT code, a plane-wave PAW code, at 420 eV, with one mean-value k-point in each supercell. In every functional the cell is held at r²SCAN's lattice, and the host's sites and the distances between them are r²SCAN's. At each charge r²SCAN relaxed many starts in the small cell (sites, bonds made or broken, spins and random moves), and the best of those in the main cell. HSE06 then relaxed the best few at the charges that might be stable, with further starts where a carrier might settle on one atom. In the main cell the lowest states' energies add r²SCAN's change from that k-point to a 2×2×2 mesh. Charged cells have Kumagai and Oba's correction (Phys. Rev. B 89, 195205), by our own code, with the static permittivity. Band edges are the perfect crystal's in the same functional, a hybrid's from a coarse mesh plus r²SCAN's change to a fine one, and they aren't shifted to the measured gap. As a check of the size, r²SCAN's lowest structures were relaxed again in the large cell. There is no spin–orbit coupling, dispersion term or vibrational energy. Each run's spin is collinear and fixed. Open shells with no net spin were tried only on dangling bonds in a covalent crystal, or where some moments had turned over by themselves. Holes on separate anions were mostly tried only with parallel spins, so their net spin is undecided.", "known_error": "Against 60 measured levels of pairs, most of them in Si and none a deep one in an oxide, this method's HSE06 missed by 0.09 eV on average and by at most 0.42, so close levels or spins may be in the wrong order, and 14 of the 60 came out metastable or at or beyond a band's edge. Against 18 measured binding energies HSE06 missed by 0.21 eV on average and by at most 0.74, nearly always binding too strongly. Other functionals' values weren't checked against measurements. Levels in wide-gap oxides and nitrides are probably less sure, since they move with the share of exact exchange. The large cell moved about 95% of r²SCAN's levels and bindings by 0.09 eV or less, though it tends to move a layered host's further. Searching 61 defects again, with three times the random moves, found a lower state in HSE06 for 5 of them, by 0.2 to 0.5 eV, and at 7 of 183 stable charges.", "definitions": "The two parts are nearest neighbours of their kinds of site, and an interstitial lies beside its partner or on an atom beside it. A binding energy is the separate parts' energy less the pair's, so it's positive where they attract. At a fixed charge the parts share it in the cheapest way that their counted states allow, which may leave a hole (h⁺) or an electron (e⁻) to the crystal. At a given Fermi level each has its own stable charge, and electrons come and go at that level. A neutral defect is the lowest of its neutral state and its charged ones with their carriers given to the crystal, at the band's edge or self-trapped. Each charge has the lowest sites, shape and spin that were found for it, so a level may join states on unlike sites. Levels are thermodynamic. Stable charges, structures and unlabelled values are HSE06's. A level at or just beyond an edge is of a localised state, and may lie inside the real gap, above all where HSE06's is too narrow. Another functional's values are for the same charges, from its own valence band, and may lie outside its own gap. They're left out where no such state was obtained in it, or its lowest isn't counted. A state isn't counted if a carrier has over 30% of its weight spread on the far half of the atoms, so shallow, hydrogen-like levels are missing, and such a donor or acceptor shows as charged across the gap. Nor is one in which the host breaks down at an extreme charge, by joining its anions with more holes than the parts bring or by further atoms leaving their sites, though most that have a milder charge's shape do count, as do most pairs with v_O at +2. Such states weren't searched in full. A state's energy is its cell's less the perfect cell's, with its electrons exchanged at the valence band's top and no reservoir for its atoms. Its nearest atoms are in Å from its middle. An atom's moment is the spin in its share of the cell, which can be a neighbour's dangling bond's. A small v is a vacancy.", "notes_with_values_in_HSE06_unless_they_name_another_method": [], "band_gap_eV": {"HSE06": 1.14, "r2SCAN": 0.77}, "binding_energies": {"at_fixed_charge": [{"reaction": "N_Si(0) + N_Si(0) → N_Si–N_Si(0)", "binding_eV": {"HSE06": 2.67, "r2SCAN": 2.49, "r2SCAN_in_the_large_cell": 2.5}}], "by_fermi_level_in_HSE06": [{"fermi_level": "the valence band's top", "reaction": "N_Si(+1) + N_Si(+1) + 2 e⁻ → N_Si–N_Si(0)", "binding_eV": {"HSE06": 1.74}}, {"fermi_level": "mid-gap", "reaction": "N_Si(0) + N_Si(0) → N_Si–N_Si(0)", "binding_eV": {"HSE06": 2.67}}, {"fermi_level": "the conduction band's bottom", "reaction": "N_Si(-1) + N_Si(-1) → N_Si–N_Si(0) + 2 e⁻", "binding_eV": {"HSE06": 2.23}}], "between_neutral_defects_in_HSE06": {"binding_eV": {"HSE06": 2.67}, "with_their_carriers_in_the_crystal": []}}, "stable_charges_in_HSE06": [0], "charge_transition_levels": [], "parts_alone": {"N_Si": {"stable_charges_in_HSE06": [1, 0, -1], "charge_transition_levels": [{"transition": "(+1/0)", "above_valence_band_eV": {"HSE06": 0.47, "r2SCAN": 0.17, "r2SCAN_in_the_large_cell": 0.17}, "below_conduction_band_in_HSE06_eV": 0.68}, {"transition": "(0/-1)", "above_valence_band_eV": {"HSE06": 0.93, "r2SCAN": 0.68, "r2SCAN_in_the_large_cell": 0.67}, "below_conduction_band_in_HSE06_eV": 0.22}]}}, "states": [{"method": "HSE06, with r²SCAN's change to the finer mesh in its energy", "charge": 0, "stable_for_fermi_levels_eV": [0.0, 1.14], "net_spin_μB": 0, "structure": "One N lies 0.60 Å from a 4-fold site of Si, with 3 Si at 1.83 Å. One N lies 0.61 Å from a 4-fold site of Si, with 3 Si at 1.83 Å. Those two atoms are 3.57 Å apart.", "energy_eV": {"HSE06": 505.743}, "of_which_Kumagai_Oba_correction_eV": 0, "nearest_atoms": ["N 1.03 1.03 -1.03", "N -1.03 -1.03 1.03", "Si -0.30 1.92 -1.92", "Si -1.92 0.30 1.92", "Si 1.92 -0.30 -1.92", "Si 0.30 -1.92 1.92", "Si -1.92 -1.92 -0.30", "Si 1.92 1.92 0.30"]}], "search": {"charges_tried": [-2, -1, 0, 1, 2, 3, 4], "r2SCAN_relaxations_in_the_small_cell": 293, "r2SCAN_relaxations_in_the_main_cell": 15, "HSE06_relaxations": 3}, "host_crystal": {"lattice": "relaxed in r²SCAN", "primitive_cell_Å": ["0.0000 2.7221 -2.7221", "-2.7221 -2.7221 0.0000", "0.0000 2.7221 2.7221"], "atoms_Å": ["Si -2.0415 0.6805 -2.0416", "Si -0.6805 2.0416 2.0416"], "static_permittivity_in_r2SCAN_xx_yy_zz": [11.7, 11.7, 11.7], "supercells": {"small": {"atoms": 64, "nearest_image_Å": 10.9}, "main": {"atoms": 216, "nearest_image_Å": 16.3, "matrix": [[-3, -6, -3], [-3, 0, 3], [-3, 0, -3]], "k_point": [0.23, -0.23, -0.25]}, "large": {"atoms": 512, "nearest_image_Å": 21.8}}}, "run_times": ["search of many r²SCAN relaxations, four at a time, in the small cell, 9 runs (64 atoms): 372 to 1,150 s each on 16 vCPUs (AMD EPYC).", "r²SCAN relaxation, in the main cell, 19 runs: 70 to 291 s each on 8 vCPUs (AMD EPYC).", "HSE06 band edges, in the primitive cell (2 atoms): 7 s on 32 vCPUs (AMD EPYC).", "r²SCAN band edges, in the primitive cell, 2 runs (2 atoms): 6 to 14 s each on 32 vCPUs (AMD EPYC).", "HSE06 relaxation, in the main cell, 4 runs: 7 to 15 s each on one H100.", "r²SCAN single point, in the main cell on 2×2×2 k-points, 11 runs: 87 to 269 s each on 16 vCPUs (AMD EPYC).", "r²SCAN single point, in the main cell, 2 runs: 52 to 124 s each on 8 vCPUs (AMD EPYC).", "r²SCAN relaxation, in the large cell: 113 s on 32 vCPUs (AMD EPYC).", "r²SCAN relaxation, in the large cell, 2 runs: 8 to 15 s each on one H100."]}